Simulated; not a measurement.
{"formula": "Na3WF8", "space_group": "C2/c", "property": "effective masses", "method": {"name": "r²SCAN+U without spin–orbit coupling or phonons, as the bare bands' conductivity masses, averaged over each edge's carriers at 300 K", "program": "The DFT code and BoltzTraP2 26.3.1"}, "notes": ["A carrier's mass is the harmonic mean over directions.", "The distance to the next band is the least at one k-point, among the states within 0.1 eV of the edge.", "A density-of-states mass is that of one band with both spins which would hold as many carriers.", "Spin–orbit coupling on its heavy atoms can change the masses markedly.", "The moments are held in their order, which a real crystal may have lost at 300 K. Another order, even of nearly the same energy, can halve or double a heavy mass.", "Values are capped at 50 mₑ. A heavier mass is only rough, and the interpolation's noise can make it far too light.", "These masses can depend strongly on the U, and with the same U two codes differed by a quarter in one of our tests. Real carriers in such a crystal may hop as small polarons, which are left out.", "Coordinates of k are in the reciprocal axes of the conventional cell.", "The remaining notes are on the crystal's structure and ground state.", "The gap in r²SCAN+U may be too narrow, but a U on Mo or W can also open a gap in a crystal that is really a metal.", "The magnetic orders were compared without spin–orbit coupling, which is strong on W, and can change which is lowest.", "r²SCAN+U can choose the wrong magnetic order, or give one to a crystal that really has none.", "A U can give moments to a compound with one d electron that really has none, as it does the metal SrVO₃, and VO₂, whose ions really pair."], "caution": "Some of these results are doubtful; see the notes after them.", "structure": {"cell": {"a": 11.446, "b": 5.3, "c": 11.13, "beta": 120.48}, "sites": [["Na", "4c", 0.25, 0.25, 0], ["Na", "8f", 0.1341, 0.243, 0.6004], ["W", "4e", 0, 0.3166, 0.25], ["F", "8f", 0.0591, 0.4696, 0.9202], ["F", "8f", 0.0641, 0.1323, 0.1397], ["F", "8f", 0.1568, 0.112, 0.3905], ["F", "8f", 0.1662, 0.4889, 0.7846]], "relaxed_in": "r²SCAN+U (U = 3 eV on W)", "starting_structure": "a guess, made by putting other elements into another crystal's structure, and relaxing or resizing it with learned potentials"}, "values": {"electron_mass_mₑ": 11, "electron_masses_by_direction_mₑ": {"along b": 5.1, "at 14° from c": 18, "at 14° from the normal to the bc plane": "over 50"}, "electron_density_of_states_mass_mₑ": 7.9, "effective_density_of_conduction_states_at_300_K_per_cm3": 5.6e+20, "conduction_bottom_at": "near k = (0, 0.5, 0)", "distance_to_the_next_conduction_band_of_its_spin_eV": 0.0, "distance_to_the_conduction_bottom_of_the_other_spin_eV": 0.07, "hole_mass_mₑ": 14, "hole_masses_by_direction_mₑ": {"at 2° from [101]": 6.4, "along b": 19, "at 4° from [10−1]": "over 50"}, "hole_density_of_states_mass_mₑ": 11, "effective_density_of_valence_states_at_300_K_per_cm3": 8.9e+20, "valence_top_at": "zone-boundary point k = (0.5, 0.5, −0.5)", "distance_to_the_next_valence_band_of_its_spin_eV": 0.0, "distance_to_the_valence_top_of_the_other_spin_eV": 2.48}, "ground_state": {"method": "r²SCAN+U", "program": "dft", "energy_above_hull_meV_per_atom": 0, "magnetic_order": "ferromagnetic", "kind_of_order_is_decided_in_this_method": false}, "notes_on_the_results": {"notes": ["Electrons, whose edge lies at a point near k = (0, 0.5, 0): 5.14 mₑ along b, 18.3 at 14° from c and 53 at 14° from the normal to the bc plane, with a harmonic mean of 11.2. Their density-of-states mass, that of one band with both spins which would hold as many carriers as all their valleys do, is 7.89 mₑ. At the edge's own wavevector, the next band of its spin lies 0.12 eV higher. Among the states within 0.1 eV of the edge, that vertical distance falls to zero. The other spin's edge lies about 0.07 eV higher.", "The valence band comes within 0.02 eV of its top at a point near k = (0, 0.5, 0) too.", "Holes, whose edge lies at the zone-boundary point k = (0.5, 0.5, −0.5): 6.37 mₑ at 2° from [101], 19.2 along b and 130 at 4° from [10−1], with a harmonic mean of 13.8. Their band comes within 0.02 eV of that edge at a point near k = (0, 0.5, 0), where the gap counts as direct. Their density-of-states mass, that of one band with both spins which would hold as many carriers as all their valleys do, is 10.8 mₑ. At the edge's own wavevector, the next band of its spin lies 0.12 eV lower. Among the states within 0.1 eV of the edge, that vertical distance falls to zero. The other spin's edge lies about 2.48 eV lower.", "HSE06 puts the conduction bottom at zone-boundary point k = (1, 0, 0), so the electrons' masses may differ from these.", "The remaining notes are on the crystal's structure and ground state.", "The magnetic order is undecided, since the lowest states are too close to rank with confidence.", "The gap depends on the order: in r²SCAN+U and on the same k-points, another state, with opposed spins and no net moment, has a gap that is 0.09 eV wider."], "on_the_method": {"known_error": "We have no test on magnets or on bands as narrow as its electrons' and holes', whose masses depend strongly on the functional and the U, and whose real carriers often hop as small polarons."}}, "run_times": {"this_property": ["r²SCAN+U single point with band energies, 6 runs (24 atoms, 144 k-points, spin-polarised): from 24 s (bands at 21 k-points) to 2.5 min (bands at 320 k-points) on 16 vCPUs (Intel Xeon), summing to 7.3 min.", "BoltzTraP2, band interpolation and Boltzmann transport (24 atoms, 7 bands, 338 irreducible k-points): 8 s on 4 vCPUs (AMD EPYC).", "Together these used 2.0 vCPU-hours."]}}